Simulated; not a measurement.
{"formula": "SnH5C2PO3", "space_group": "Cc", "property": "relaxed structure and formation energy", "method": {"name": "r²SCAN+rVV10", "program": "dft", "known_error": "On molecular and organic crystals with hydrogen in our tests, none with a Hubbard U, it put 14 formation energies 0.1 eV per atom below their measured enthalpies, and made volumes 5% too small, on average. Its competing phases and elements may have used any of our builds. Put on one zero, their energies agreed within 0.13 meV per atom in nine of ten, but about one magnetic run in fifty ended in another state."}, "notes": ["The values with spin–orbit coupling rest on a further run, with no atom moved. All the others leave it out.", "The hull is built from a list of measured and predicted phases of these elements, in the same method. Most of those were relaxed by a learned potential and then loosely by DFT, which in a few left the potential's cell as it was.", "The formation energy leaves out zero-point energy, which matters with so much hydrogen.", "A label such as H1 counts that element's sites, in the structure's order.", "Our list of phases has no other structure of this formula, so none was compared.", "The gap in r²SCAN+rVV10 is typically 20 to 30% too narrow, by our tests."], "values": {"formation_energy_eV_per_atom": -0.949, "energy_above_hull_meV_per_atom": 17, "cohesive_energy_eV_per_atom": 4.5, "band_gap_eV": 4.33, "gap_is_direct": false, "least_direct_gap_eV": 4.38, "density_g_per_cm3": 2.84, "volume_Å3_per_atom": 11.06, "magnetic_order": "none", "formation_energy_with_spin_orbit_eV_per_atom": -0.947, "band_gap_with_spin_orbit_eV": 4.3, "least_direct_gap_with_spin_orbit_eV": 4.36, "dimensions_of_bonding": 2, "is_polar": true, "nearest_neighbours_Å": {"H–C": 1.09, "P–O": 1.53, "Sn–O": 2.1}, "neighbours": {"Sn": "4 O (3 at 2.10 to 2.17 and 1 at 2.79 Å) [SnO₃ trigonal pyramid; 1 more O at 3.15 Å]", "H1, H2, H3, H4 and H5": "1 C at 1.09 to 1.10 Å", "C1": "2 H at 1.09 and 1.10 Å (107° apart), 1 C at 1.53 Å and 1 P at 1.80 Å (C–C–P 114°)", "C2": "3 H at 1.09 Å and 1 C at 1.53 Å", "P": "3 O (2 at 1.53 and 1 at 1.55 Å) and 1 C at 1.80 Å", "O1": "1 P at 1.55 Å and 2 Sn at 2.15 and 2.79 Å", "O2 and O3": "1 P at 1.53 Å and 1 Sn at 2.10 to 2.17 Å (P–O–Sn 133 to 138°)"}, "lowest_mixture_of_other_formulas": [{"formula": "SnH3CPO3", "space_group": "P2_1/c", "share_of_atoms": 0.75, "formation_energy_eV_per_atom": -1.217}, {"formula": "CH4", "space_group": "I-43m", "share_of_atoms": 0.208, "formation_energy_eV_per_atom": -0.258, "structure_is_from": "the Materials Project"}, {"formula": "C", "share_of_atoms": 0.042}], "energy_above_that_mixture_meV_per_atom": 17}, "measured": ["Measured at an unlisted temperature: a = 4.641 Å, b = 18.695 Å, c = 6.496 Å and β = 99.91° (Chemistry of Materials, 2003; COD 4000253). The relaxed volume is 4.4% smaller. In the measured cell, the relaxed fractional coordinates put every atom but H within 0.09 Å of its measured place, and every H within 0.24 Å. A measured place of H is often rough, above all where it was found with X-rays, which hardly see H and put it too near the atom that it is bonded to.", "Measured: volume 11.57 Å³/atom (293 K, diffraction)."], "structure": {"cell": {"a": 4.597, "b": 18.291, "c": 6.396, "beta": 99.19}, "sites": [["Sn", "4a", 0, 0.0707, 0], ["H", "4a", 0.0702, 0.2632, 0.188], ["H", "4a", 0.1562, 0.3739, 0.8399], ["H", "4a", 0.2418, 0.2433, 0.9662], ["H", "4a", 0.3222, 0.1696, 0.366], ["H", "4a", 0.411, 0.3044, 0.1615], ["C", "4a", 0.0313, 0.3497, 0.9548], ["C", "4a", 0.1988, 0.2866, 0.0749], ["P", "4a", 0.4401, 0.0774, 0.621], ["O", "4a", 0.2245, 0.4647, 0.2136], ["O", "4a", 0.231, 0.0273, 0.4747], ["O", "4a", 0.3017, 0.1122, 0.7995]], "relaxed_in": "r²SCAN+rVV10", "before_relaxation": {"source": "a measured one from the Crystallography Open Database", "space_group": "Cc", "cell": {"a": 4.641, "b": 18.695, "c": 6.496, "beta": 99.91}, "sites": [["Sn", "4a", 0, 0.0692, 0], ["H", "4a", 0.06, 0.2678, 0.176], ["H", "4a", 0.1478, 0.3666, 0.8701], ["H", "4a", 0.2362, 0.2534, 0.9948], ["H", "4a", 0.3482, 0.1698, 0.3849], ["H", "4a", 0.3585, 0.3069, 0.1747], ["C", "4a", 0.0268, 0.3487, 0.967], ["C", "4a", 0.1848, 0.2889, 0.089], ["P", "4a", 0.4346, 0.0764, 0.6265], ["O", "4a", 0.2238, 0.4651, 0.2188], ["O", "4a", 0.2318, 0.0274, 0.4815], ["O", "4a", 0.2938, 0.1095, 0.801]]}}, "notes_on_the_results": {"notes": ["DFT reaches this structure both by itself and after a learned potential has taken the relaxation's first steps. No distortion of lower symmetry was looked for, except any that an order of spins or orbitals brings, so the crystal may be unstable against one.", "Through its 4 O, Sn shares corners with 2 Sn (Sn–O–Sn 112°) and 4 P. Through its 1 C and 3 O, P shares corners with 4 Sn.", "The strongest bonds, judged by their lengths, form layers, and the shortest contact between those is H–H at 2.27 Å. Between atoms other than H it is C–C at 3.64 Å.", "The formation energy is relative to grey Sn, H₂ molecules, graphite, black P (measured enthalpies usually start from red P or else from white P, which lies higher) and O₂ molecules.", "No moments survive from a start with parallel spins.", "The band gap is indirect, from a point near k = (0.01, 0, 0.32) to the zone-boundary point k = (0.5, 0.5, 0). The least direct gap lies at the zone-boundary point k = (0.5, 0.5, 0). Here k is in the reciprocal axes of the conventional cell."]}, "run_times": {"relaxation_and_ground_state": ["The learned potential PET-MAD, first guess at the structure, which DFT may not use (24 atoms): 16 s on 4 vCPUs (AMD EPYC).", "r²SCAN+rVV10 single point, 2 runs (24 atoms, spin-polarised): 12 s (36 k-points) and 12 s (40 k-points) on 16 vCPUs (AMD EPYC).", "r²SCAN+rVV10 single point (24 atoms, 36 k-points): 15 s on 4 vCPUs (AMD EPYC).", "r²SCAN+rVV10 relaxation, 4 runs (24 atoms): from 12 s (36 k-points, 5 steps) to 25 s (36 k-points, 12 steps) on 16 vCPUs (AMD EPYC), summing to 69 s.", "r²SCAN+rVV10 single point with band energies, 3 runs (24 atoms, 40 k-points): from 8 s (bands at 15 k-points) to 17 s (bands at 104 k-points) on 16 vCPUs (AMD EPYC), summing to 37 s.", "r²SCAN+rVV10+SOC single point with band energies (24 atoms, 36 k-points, bands at 14 k-points): 20 s on 16 vCPUs (AMD EPYC).", "Together these used 42 vCPU-minutes."]}}